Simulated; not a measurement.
{"formula": "PdPt3Ag2", "space_group": "P-3m1", "property": "orbital make-up of the electronic states", "method": {"name": "r²SCAN, with Löwdin's projections of the states", "program": "our DFT code", "known_error": "In our tests on 61 crystals, our DFT code and VASP agreed within 0.05 eV on a centre and 1 point on a share nine times in ten, but another choice of orbitals often changes a share by 10 to 60% of itself, and typically moves a centre by 0.1 eV, or by 0.3 for an early metal's d and 0.7 for a metal's p."}, "notes": ["Our DFT code projects the states on free atoms' orbitals, made orthogonal by Löwdin's method, and our own script averages over energy, so counts and shares are approximate.", "A shell's centre is the mean energy of the middle 80% of its filled states, over all its element's atoms, and its marks are the means around their 10% and 90% points. Its count includes its share of the bonds, so a formally empty shell has one too.", "Energies are from the Fermi level, and states are counted down to −12 eV. A shell may have gaps between its marks, so its centre is a mean and needn't be a level. Weight in a distant band can pull a mark far out, and the centre too.", "Densities of states are of both spins, and are converged to about 5%, except beside narrow peaks and in dips. Those at the Fermi level are averaged over about 0.1 eV, so beside a steep edge they take in its tail.", "The rest of the states lies in shells that aren't named, such as most elements' outer s, or in no orbital, as between the atoms. Most metals' empty p shells aren't projected on, so their neighbours' counts and shares take in part of that weight.", "These states are calculated without spin–orbit coupling, which would split Pt 5d."], "caution": "The crystal's structure or ground state is in some doubt; see the notes after the results.", "structure": {"cell": {"a": 2.774, "c": 14.154}, "sites": [["Pd", "1a", 0, 0, 0], ["Pt", "1b", 0, 0, 0.5], ["Pt", "2d", "1/3", "2/3", 0.1626], ["Ag", "2d", "1/3", "2/3", 0.6691]], "relaxed_in": "r²SCAN", "starting_structure": "a calculated one from the Open Quantum Materials Database"}, "values": {"filled_shells": {"Pd 4d": {"electrons_per_atom": 9.2, "centre_eV": -2.52, "lower_mark_eV": -4.8, "upper_mark_eV": -0.4}, "Pt 5d": {"electrons_per_atom": 9.0, "centre_eV": -2.92, "lower_mark_eV": -5.5, "upper_mark_eV": -0.7}, "Ag 4d": {"electrons_per_atom": 9.8, "centre_eV": -4.47, "lower_mark_eV": -6.1, "upper_mark_eV": -2.4}}, "states_at_the_fermi_level_per_eV_per_atom": 0.66, "mean_states_per_eV_per_atom_in_ranges_from_the_fermi_level": {"−1.5 to 0 eV": 1.25, "−0.3 to 0 eV": 1.1, "0 to 0.3 eV": 0.66, "0 to 1.5 eV": 0.38}, "shares_at_the_fermi_level_percent": {"Pt 5d": 54, "Pd 4d": 32, "Ag 4d": 3, "the rest": 11}, "states_at_the_fermi_level_per_eV_per_atom_of_its_element": {"Pd 4d": 1.26, "Pt 5d": 0.72, "Ag 4d": 0.05}}, "ground_state": {"method": "r²SCAN", "program": "our DFT code", "energy_above_hull_meV_per_atom": 10, "magnetic_order": "ferromagnetic", "kind_of_order_is_decided_in_this_method": false}, "notes_on_the_results": {"notes": ["Within 1.5 eV of the Fermi level the density of states, per eV and atom and averaged over about 0.1 eV, is highest (1.55) at the lower end of that range. Within 1.5 eV of the Fermi level it is lowest (0.28) at +1.35 eV.", "The remaining notes are on the crystal's structure and ground state.", "The magnetic order is undecided, since the lowest states are too close to rank with confidence. DFT often gives a metal weak moments that the real one lacks, so this one's may not be real."]}, "run_times": {"this_property": ["Our DFT code, r²SCAN single point with density of states (6 atoms, 675 k-points, 3,645-point k-mesh for the density of states, spin-polarised): 29 s on 16 vCPUs (AMD EPYC)."]}}